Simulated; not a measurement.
{"formula": "ZnSnP2", "space_group": "I-42d", "property": "a calculation that gave no result", "of": "the electronic permittivity and Born charges in a chosen functional, on the same structure", "method": {"name": "the electrons' response, starting from the crystal as relaxed in r²SCAN", "program": "our DFT code", "settings": {"functional": "hse06"}, "in_general": "Perturbation theory in the chosen functional, with no U, gives the electrons' response to a uniform field, with local fields and exchange and correlation. The structure and magnetic order stay the ground state's, so a difference between functionals is the electrons' alone. Against about 20 crystals' measurements, the mean permittivity in PBEsol was typically 10% high, in r²SCAN 4% high and in HSE06 2% off, more at narrow gaps. Our DFT code, or in a repeat VASP, gives the permittivity and the Born charges, and our own scripts impose the crystal's symmetry and the charges' sum rule, and take square roots for the indices."}, "notes": ["Its times may leave out other runs that it had begun."], "structure": {"cell": {"a": 5.651, "c": 11.324}, "sites": [["Zn", "4a", 0, 0, 0], ["Sn", "4b", 0, 0, 0.5], ["P", "8d", 0.2283, 0.25, 0.125]], "relaxed_in": "r²SCAN", "starting_structure": "a calculated one from the Materials Project"}, "notes_on_the_results": {"notes": ["It was stopped before it finished."]}, "run_times": {"this_calculation": ["Our DFT code, HSE06 single point (8 atoms, 75 k-points): 45 s on 16 vCPUs (Intel Xeon).", "Our DFT code, HSE06 DFPT permittivity and Born charges with their ground state (8 atoms, 75 k-points): 8.4 min on 16 vCPUs (AMD EPYC).", "Our DFT code, HSE06 DFPT permittivity and Born charges with their ground state, unfinished (8 atoms, 6×6×6 k-mesh): 5.0 h on 16 vCPUs (AMD EPYC).", "Together these used 82 vCPU-hours."]}}